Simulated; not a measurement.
{"formula": "BaY2Ni4Ga2", "space_group": "C2/m", "property": "plasma frequency and Fermi velocity", "method": {"name": "r²SCAN", "program": "The DFT code and BoltzTraP2 26.3.1", "known_error": "In our tests on 28 metals, its plasma frequencies missed the measured ones by 13% in the median and were mostly too high, most of all in the magnets Fe and FeSn, at 1.7 and 2.6 times the measured."}, "notes": ["BoltzTraP2 interpolated the bands from 349 irreducible k-points. The sums over the Fermi surface are at 300 K, without spin–orbit coupling. The plasma frequency is Drude's, unscreened. All electrons are taken to have one mean free path λ, which isn't calculated. Correlations that make electrons heavier are left out."], "structure": {"cell": {"a": 10.571, "b": 4.121, "c": 8.011, "beta": 99.56}, "sites": [["Ba", "2a", 0, 0, 0], ["Y", "4i", 0.3761, 0, 0.611], ["Ni", "4i", 0.0922, 0, 0.6227], ["Ni", "4i", 0.2552, 0, 0.909], ["Ga", "4i", 0.317, 0, 0.228]], "relaxed_in": "r²SCAN", "starting_structure": "a calculated one from the Open Quantum Materials Database"}, "values": {"plasma_frequency_eV": 2.97, "rms_fermi_velocity_1e5_m_per_s": 2.96, "resistivity_times_mean_free_path_1e-16_ohm_m2": 19.6, "lowest_plasma_frequency_eV": 2.17, "highest_plasma_frequency_eV": 3.96, "resistivity_times_mean_free_path_along_best_axis_1e-16_ohm_m2": 12.3, "resistivity_times_mean_free_path_along_worst_axis_1e-16_ohm_m2": 29.2}, "ground_state": {"method": "r²SCAN", "program": "dft", "energy_above_hull_meV_per_atom": 83, "magnetic_order": "none"}, "notes_on_the_results": {"notes": ["The plasma frequency is 3.96 eV along b, 2.45 at 8° from [101] and 2.17 at 8° from [10−1], with a root mean square of 2.97. On their own k-mesh, these sums have 0.74 states per eV and atom at the Fermi level.", "The resistivity times λ is 12.3 × 10⁻¹⁶ Ω m² along b, 26.3 along [101] and 29.2 at 17° from [10−1], with a harmonic mean of 19.6."]}, "run_times": {"this_property": ["r²SCAN single point with band energies, 3 runs (9 atoms, 288 k-points): from 10 s (bands at 349 k-points) to 14 s (bands at 320 k-points) on 16 vCPUs (AMD EPYC), summing to 35 s.", "BoltzTraP2, band interpolation and Boltzmann transport, 2 runs (9 atoms): 3 s (7 bands, 132 irreducible k-points) and 4 s (8 bands, 349 irreducible k-points) on 4 vCPUs (AMD EPYC).", "Together these used 9.8 vCPU-minutes."]}}